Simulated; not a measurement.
{"formula": "Mg6Cu16Si7", "space_group": "Fm-3m", "property": "relaxed structure and formation energy", "method": {"name": "r²SCAN", "program": "dft", "known_error": "On alloys and other crystals with few anions or none in our tests, it missed measured formation enthalpies by 0.05 eV per atom and volumes by 1.5% on average. Its competing phases and elements may have used one too. Put on one zero, their energies agreed within 0.13 meV per atom in nine of ten, but about one magnetic run in fifty ended in another state."}, "notes": ["A learned potential took the relaxation's first steps, and DFT finished it. No distortion of lower symmetry was looked for, except any that an order of spins or orbitals brings, so the crystal may be unstable against one.", "The hull is built from a list of measured and predicted phases of these elements, in the same method. Most of those were relaxed by a learned potential and then loosely by DFT, which in a few left the potential's cell as it was.", "In our tests the cohesive energies of 22 transition metals missed by 0.4 eV per atom on average, and a compound carries its elements' errors in proportion.", "The states at the Fermi level are averaged over about 0.1 eV.", "A label such as Cu1 counts that element's sites, in the structure's order.", "The formation energy is relative to hcp Mg, fcc Cu and diamond Si.", "Our list of phases has no other structure of this formula, so none was compared."], "values": {"formation_energy_eV_per_atom": -0.187, "energy_above_hull_meV_per_atom": 0, "cohesive_energy_eV_per_atom": 3.82, "band_gap_eV": 0.0, "states_at_fermi_level_per_eV_per_atom": 0.19, "unenhanced_sommerfeld_coefficient_mJ_per_K2_per_mol_of_atoms": 0.46, "density_g_per_cm3": 5.81, "volume_Å3_per_atom": 13.4, "magnetic_order": "none", "dimensions_of_bonding": 3, "is_polar": false, "nearest_neighbours_Å": {"Cu–Si": 2.36, "Mg–Cu": 2.78}, "neighbours": {"Mg": "8 Cu (4 at 2.78 and 4 at 2.84 Å), 4 Si at 2.95 Å and 4 Mg at 3.33 Å [1 more Si at 3.43 Å]", "Cu1": "4 Si (1 at 2.41 and 3 at 2.54 Å), 6 Cu (3 at 2.58 and 3 at 2.78 Å) and 3 Mg at 2.84 Å", "Cu2": "3 Si at 2.36 Å, 6 Cu (3 at 2.58 and 3 at 2.68 Å) and 3 Mg at 2.78 Å", "Si1": "8 Cu at 2.41 Å [cube]", "Si2": "8 Cu (4 at 2.36 and 4 at 2.54 Å) and 4 Mg at 2.95 Å [icosahedron]"}, "lowest_mixture_of_other_formulas": [{"formula": "Mg2Cu3Si", "space_group": "P6_3/mmc", "share_of_atoms": 0.621, "formation_energy_eV_per_atom": -0.241, "structure_is_from": "the Materials Project"}, {"formula": "Cu4Si", "space_group": "P2_13", "share_of_atoms": 0.302, "formation_energy_eV_per_atom": -0.081, "structure_is_from": "our own calculations"}, {"formula": "Si", "share_of_atoms": 0.078}], "energy_above_that_mixture_meV_per_atom": -13}, "measured": ["Measured at an unlisted temperature: a = 11.650 Å (Nagorsen and Witte, Zeitschrift für anorganische und allgemeine Chemie 271, 144, 1953; COD 1538352). The relaxed volume is 1.7% smaller. In the measured cell, the relaxed fractional coordinates put every atom within 0.10 Å of its measured place.", "Measured: density 5.57 g/cm³ (Th6Mn23 type).", "Measured: volume 13.63 Å³/atom (diffraction)."], "structure": {"cell": {"a": 11.584}, "sites": [["Mg", "24e", 0.2965, 0, 0], ["Cu", "32f", 0.1201, 0.1201, 0.1201], ["Cu", "32f", 0.3319, 0.3319, 0.3319], ["Si", "4a", 0, 0, 0], ["Si", "24d", 0, 0.25, 0.25]], "relaxed_in": "r²SCAN", "before_relaxation": {"source": "a measured one from the Crystallography Open Database", "space_group": "Fm-3m", "cell": {"a": 11.65}, "sites": [["Mg", "24e", 0.288, 0, 0], ["Cu", "32f", 0.121, 0.121, 0.121], ["Cu", "32f", 0.334, 0.334, 0.334], ["Si", "4a", 0, 0, 0], ["Si", "24d", 0, 0.25, 0.25]]}}, "notes_on_the_results": {"notes": ["The relaxed crystal is itself among the listed phases, one from the Materials Project, and the Materials Project or the COD lists a sample in its space group.", "No lower state came from starting with parallel spins."]}, "run_times": {"relaxation_and_ground_state": ["r²SCAN single point, 3 runs (29 atoms): from 17 s (5×5×5 k-mesh, light settings) to 27 s (6×6×6 k-mesh) on 4 vCPUs (AMD EPYC), summing to 65 s.", "r²SCAN single point, 2 runs (29 atoms, 5×5×5 k-mesh, spin-polarised, light settings): 10 to 12 s each on 16 vCPUs (AMD EPYC).", "r²SCAN relaxation (29 atoms, 5×5×5 k-mesh, 4 steps): 12 s on 16 vCPUs (AMD EPYC).", "r²SCAN single point with band energies (29 atoms, 5×5×5 k-mesh, bands at 29 k-points): 12 s on 16 vCPUs (AMD EPYC).", "Together these used 17 vCPU-minutes."]}}